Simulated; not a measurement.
{"layers_of": "Me-amd", "formula": "C4H9N2", "series": "Only the coverage changes.", "abbreviations": {"Me-amd": "N,N'-dimethylacetamidinate, C4H9N2"}, "face": "Rh(111)", "about": "Part of a network of reactions for the thermal atomic layer deposition of Rh on itself. The slab was cut from the crystal at rev-vdW-DF2's lattice (a = 3.811 Å), and is 6.6 Å thick, with its lowest 50% of atoms held. In rev-vdW-DF2's tests of this slab with Cl, CO and an adatom, a finer k-mesh than the energies' moved an energy of adsorption by up to 0.01 eV (0.6%), a wider cell (where the site was the same) by 0.04 eV (2.1%), and more held layers by 0.06 eV (3.0%), where the percentages are of those energies' mean size. The clean slab has no moment in rev-vdW-DF2, but r²SCAN+rVV10 has a magnetic state that is 3 meV an atom lower, which isn't used.", "method": "Plane-wave PAW DFT in our DFT code. rev-vdW-DF2 made the structures and vibrations, from starts that learned potentials proposed, and r²SCAN+rVV10, optB88-vdW and RPBE are single points on those structures. optB88-vdW is close kin to rev-vdW-DF2, so their agreement shows little. RPBE has no dispersion, so it binds large fragments too weakly, to the slab and to each other. A star marks what is adsorbed. Energies are electronic, with no zero-point energy unless they say so. PET-MAD ran with D3 dispersion. The slab is Rh64, with its lowest 32 atoms held, in a cell of 1.01 nm² by 25 Å, with a dipole correction. Its k-mesh is 2×2 shifted for structures and 3×3 shifted for energies, which are extrapolated from a Gaussian smearing of 0.2 eV. Each energy had a search for lower electronic states. rev-vdW-DF2's also tested for a magnet, and the other methods have spin only where it found one. Each layer is the lowest that was found with every copy whole and touching the slab, and with no atom of the slab over about 1.8 Å from its site. It has to repeat with the cell, so an order that doesn't fit is missed. Copies may not come within bonding distance, of about 1.25 single bonds, except by metal, Si or B atoms, or as bare P. Nothing here tests a layer against breaking up, or against a compound of the film. The cell holds only a few copies, and some counts can't pack evenly in it. So where the binding jumps, and by how much, depends on the cell as well as on the ligand. ", "known_errors": ["Against 9 binding energies of H, O and small molecules on Ru, Rh and Ir, derived from measurements, the mean absolute error was 0.33 eV (29% of the mean size) in rev-vdW-DF2, 0.49 (43%) in r²SCAN+rVV10, 0.33 (29%) in optB88-vdW and 0.29 (25%) in RPBE. In rev-vdW-DF2, all of them were too strong. RPBE's error is mostly that of NH₃ and two alkanes, which it binds too weakly or not at all. In rev-vdW-DF2, 7 differences between them of over 0.2 eV (0.61 on average) were 25% off, and 100% had the right sign. So rev-vdW-DF2 missed our pass mark (0.2 eV and 25%, with differences under 50% off and 85% right in sign). Trends between faces are barely tested. No measured case had a halogen, a precursor or a large ligand, or was on Mo or a compound.", "Against the 7 densest layers seen in vacuum on Ru and Rh, the mean absolute error was 0.10 of a layer (17% of the mean size) in rev-vdW-DF2, 0.14 (23%) in r²SCAN+rVV10, 0.10 (17%) in optB88-vdW and 0.08 (14%) in RPBE. Ours end where one more molecule binds by under 30 kT, partly at assumed temperatures, and Cl's and Br's were 56% and 31% too dense in rev-vdW-DF2, though slow sticking may limit the measured ones. Against 2 measured falls of binding with coverage on Ru, the mean absolute error was 0.18 eV (41% of the mean size) in rev-vdW-DF2, 0.15 (34%) in r²SCAN+rVV10, 0.18 (40%) in optB88-vdW and 0.07 (16%) in RPBE. So rev-vdW-DF2 met our pass mark (20% in the layers, and 0.2 eV and 50% in the falls). No measured case was of a large ligand, or on Mo or a compound.", "For 42 random fragments and faces, a search twice as long from another seed differed by 0.010 eV a copy on average over 216 counts (4% of their mean change with coverage), and 0.24 at worst, where no atom of the slab had moved by over 0.8 Å. Where one had, it was 0.037 eV a copy on average over 69 counts (11% of their mean change with coverage), and 0.23 at worst.", "In 54 random cases with no spin in the narrower cells, VASP's r²SCAN+rVV10 gave the changes in a copy's mean energy with coverage within 0.011 eV of this program's on average (2.4% of their mean size), and 0.05 eV at worst."], "search": "At each count the learned potential PET-MAD began 48 to 96 relaxations, of ordered and random arrangements and of changes to the lowest. Another learned potential also ranked the lowest, with short anneals. DFT relaxed up to 4 of each count, and a lower one may exist.", "reaction": "4 CH4(g) + 2 NH3(g) → Me-amd* + 6.5 H2(g)", "how_to_read": "A further copy's energy is the mean for those added since the row before. Structures have z from the clean slab's highest atom, and leave out H. Distances between copies leave out H.", "clean_face_in_rev-vdW-DF2": {"sides_Å": [[10.78, 0.0], [-5.39, 9.34]], "repeats_of_its_smallest_cell": 16, "work_function_eV": 5.43, "highest_atoms_Å": "Rh -0.01 0.00 -2.17; Rh -1.35 2.34 -2.17; Rh -2.70 4.67 -2.17; Rh -4.05 7.00 -2.17; Rh 2.69 0.00 -2.17; Rh 1.34 2.34 -2.17; Rh -0.01 4.67 -2.17; Rh -1.35 7.01 -2.17; Rh 5.38 0.00 -2.17; Rh 4.04 2.34 -2.17; Rh 2.69 4.67 -2.17; Rh 1.34 7.01 -2.17; Rh 8.08 0.00 -2.17; Rh 6.73 2.34 -2.17; Rh 5.38 4.67 -2.17; Rh 4.04 7.01 -2.17; Rh -0.01 1.56 0.00; Rh -1.35 3.89 0.00; Rh -2.70 6.23 0.00; Rh -4.05 8.56 0.00; Rh 2.69 1.56 0.00; Rh 1.34 3.89 0.00; Rh -0.01 6.23 0.00; Rh -1.36 8.56 0.00; Rh 5.38 1.56 0.00; Rh 4.04 3.89 0.00; Rh 2.69 6.23 0.00; Rh 1.34 8.56 0.00; Rh 8.08 1.56 0.00; Rh 6.73 3.89 0.00; Rh 5.38 6.23 0.00; Rh 4.03 8.56 0.00"}, "layers": [{"copies": 1, "per_nm²": 1.0, "each_further_copy_eV": {"rev-vdW-DF2": 2.96, "r²SCAN+rVV10": 3.3, "optB88-vdW": 2.84, "RPBE": 5.14, "range": "2.30 eV, 65% of their mean size (0.46 eV without RPBE)", "signs": "agree"}, "in_rev-vdW-DF2": {"copies_by_their_bonds": {"N to 1 Rh (×2)": 1}, "bonds_to_the_slab_Å": {"N–Rh": "2.03"}, "mean_bader_charge_e": -0.23, "work_function_eV": 4.06, "largest_move_of_a_slab_atom_Å": 0.11, "structure_Å": "C 1.92 4.78 2.90; N 1.27 3.72 2.13; C 0.78 2.66 2.78; C 1.01 2.53 4.26; N 0.10 1.71 2.13; C -0.50 0.62 2.90"}}, {"copies": 2, "per_nm²": 2.0, "each_further_copy_eV": {"rev-vdW-DF2": 3.12, "r²SCAN+rVV10": 3.47, "optB88-vdW": 2.93, "RPBE": 5.39, "range": "2.46 eV, 66% of their mean size (0.54 eV without RPBE)", "signs": "agree"}, "mean_of_all_copies_eV": {"rev-vdW-DF2": 3.04, "r²SCAN+rVV10": 3.38, "optB88-vdW": 2.89, "RPBE": 5.27}, "in_rev-vdW-DF2": {"copies_by_their_bonds": {"N to 1 Rh (×2)": 2}, "bonds_to_the_slab_Å": {"N–Rh": "2.04"}, "to_the_nearest_other_copy_Å": "4.33", "mean_bader_charge_e": -0.32, "work_function_eV": 3.36, "largest_move_of_a_slab_atom_Å": 0.11, "structure_Å": "C 3.69 -1.80 2.90; N 4.19 -0.66 2.14; C 4.84 0.32 2.78; C 5.12 0.17 4.26; N 5.25 1.42 2.14; C 5.83 2.51 2.92; C 1.00 2.87 2.90; N 1.49 4.01 2.14; C 2.14 4.98 2.78; C 2.43 4.83 4.26; N 2.56 6.08 2.14; C 3.14 7.18 2.92"}}, {"copies": 3, "per_nm²": 3.0, "each_further_copy_eV": {"rev-vdW-DF2": 3.44, "r²SCAN+rVV10": 3.72, "optB88-vdW": 3.24, "RPBE": 6.55, "range": "3.31 eV, 78% of their mean size (0.48 eV without RPBE)", "signs": "agree"}, "mean_of_all_copies_eV": {"rev-vdW-DF2": 3.17, "r²SCAN+rVV10": 3.5, "optB88-vdW": 3.01, "RPBE": 5.7}, "in_rev-vdW-DF2": {"copies_by_their_bonds": {"N to 1 Rh (×2)": 2, "N to 1 Rh; N to 2 Rh": 1}, "bonds_to_the_slab_Å": {"N–Rh": "2.04 to 2.24"}, "to_the_nearest_other_copy_Å": "3.19 to 3.24", "mean_bader_charge_e": -0.36, "work_function_eV": 2.85, "largest_move_of_a_slab_atom_Å": 0.14, "structure_Å": "C 2.70 2.68 2.68; N 2.67 3.91 1.90; C 2.57 5.05 2.67; C 2.50 4.91 4.18; N 2.52 6.22 2.09; C 2.26 7.42 2.88; C 3.14 -1.25 3.03; N 4.07 -0.50 2.19; C 4.89 0.36 2.81; C 5.07 0.28 4.31; N 5.56 1.30 2.13; C 6.44 2.19 2.87; C -0.03 0.38 2.91; N -0.35 1.57 2.14; C -0.82 2.63 2.80; C -1.02 2.54 4.30; N -1.13 3.75 2.15; C -1.40 4.96 2.90"}}, {"copies": 4, "per_nm²": 4.0, "each_further_copy_eV": {"rev-vdW-DF2": 4.72, "r²SCAN+rVV10": 4.81, "optB88-vdW": 4.64, "RPBE": 8.87, "range": "4.23 eV, 73% of their mean size (0.17 eV without RPBE)", "signs": "agree"}, "mean_of_all_copies_eV": {"rev-vdW-DF2": 3.56, "r²SCAN+rVV10": 3.82, "optB88-vdW": 3.41, "RPBE": 6.49}, "in_rev-vdW-DF2": {"copies_by_their_bonds": {"N to 1 Rh; N to 2 Rh": 4}, "bonds_to_the_slab_Å": {"N–Rh": "2.06 to 2.34"}, "to_the_nearest_other_copy_Å": "3.16", "mean_bader_charge_e": -0.41, "work_function_eV": 2.38, "largest_move_of_a_slab_atom_Å": 0.1, "structure_Å": "C 1.99 7.68 2.94; N 1.09 8.48 2.14; C 0.03 9.03 2.70; C -0.20 8.90 4.19; N -0.84 9.72 1.90; C -1.86 10.47 2.63; C 9.91 5.81 2.63; N 8.89 5.06 1.90; C 8.02 4.37 2.69; C 8.25 4.23 4.18; N 6.96 3.82 2.13; C 6.06 3.01 2.94; C 7.38 7.68 2.95; N 6.48 8.48 2.14; C 5.42 9.04 2.70; C 5.18 8.91 4.19; N 4.55 9.72 1.90; C 3.53 10.48 2.63; C 4.52 5.81 2.63; N 3.50 5.06 1.90; C 2.63 4.37 2.69; C 2.87 4.23 4.18; N 1.57 3.82 2.13; C 0.67 3.01 2.94"}}, {"copies": 5, "per_nm²": 5.0, "mean_of_all_copies_eV": {"rev-vdW-DF2": 4.95, "r²SCAN+rVV10": 5.28, "optB88-vdW": 4.75, "RPBE": 7.86}, "in_rev-vdW-DF2": {"copies_by_their_bonds": {"H to 1 Rh; N to 1 Rh (×2)": 1, "N to 1 Rh": 1, "H to 1 Rh; N to 1 Rh; N to 2 Rh": 1, "N to 1 Rh (×2)": 1, "N to 1 Rh; N to 2 Rh": 1}, "bonds_to_the_slab_Å": {"H–Rh": "1.91 to 1.97", "N–Rh": "1.99 to 2.26"}, "to_the_nearest_other_copy_Å": "2.51 to 2.72", "mean_bader_charge_e": -0.37, "work_function_eV": 2.87, "largest_move_of_a_slab_atom_Å": 1.45, "structure_Å": "C 1.11 5.57 4.07; N 0.96 6.51 2.99; C 1.37 7.75 3.23; C 1.75 8.16 4.65; N 1.58 8.57 2.19; C 2.44 9.66 2.49; C -1.42 4.40 3.05; N -1.45 5.84 3.14; C -1.56 6.43 4.36; C -2.11 5.66 5.56; N -1.20 7.68 4.55; C -1.44 8.30 5.83; C -0.77 1.63 3.38; N 0.19 1.82 2.31; C 1.34 2.29 2.74; C 1.69 2.23 4.23; N 2.21 2.82 1.83; C 3.23 3.61 2.48; C 4.92 0.77 3.00; N 5.48 1.79 2.15; C 5.98 2.85 2.76; C 5.97 2.96 4.28; N 6.48 3.87 2.07; C 6.66 5.09 2.81; C 3.73 6.58 2.54; N 4.73 7.28 1.79; C 5.70 7.82 2.59; C 5.74 7.66 4.10; N 6.66 8.43 1.98; C 7.80 8.90 2.70"}}], "denser_layers": "The search stopped once further copies bound over 3.5 eV more weakly than a lone one on PET-MAD. Beyond 4 in the cell further copies bind over 3.5 eV more weakly than a lone one in rev-vdW-DF2, so those rows are forced packings. A real layer may saturate well before that, or take up more by rebuilding the face further.", "lower_structures": ["In rev-vdW-DF2, with 5 in the cell, a start in which a copy rose out of contact with the slab ended 2.96 eV a cell lower, so that layer is at best metastable."], "whether_the_methods_agree_on_further_copies": {"margin_eV": 0.05, "on_each_member's_sign": {"agree": 4, "disagree": 0}, "on_each_pair's_order": {"agree": 6, "disagree": 0}}, "doubts": ["Some of these results are doubtful; see the notes after them."], "notes_on_the_results": {"doubts": ["With 5 in the cell, atoms of the slab move by up to 1.4 Å, which the listed structures don't show. So those energies include a lifting of atoms or a rebuilding of the face, which wasn't searched for itself. They can lie several eV a cell above the lowest, so no further copy's energy is listed between such a row and the next."]}, "run_times": ["a search for a fragment's layers with the learned potential PET-MAD (154 atoms): 3,320 s on 16 vCPUs (AMD EPYC).", "anneals by molecular dynamics, and relaxations with a learned potential, and not DFT, 5 runs (79 to 139 atoms): 104 to 170 s each on one shared H100.", "relaxations with a learned potential, and not DFT, 5 runs (79 to 139 atoms): 2 to 5 s each on one shared H100.", "rev-vdW-DF2 relaxation of a slab in our DFT code, 18 runs (64 to 139 atoms): 27 to 735 s each on 16 vCPUs (AMD EPYC, Intel Xeon).", "rev-vdW-DF2 single point on a slab in our DFT code, with a search for lower electronic states, 7 runs (64 to 139 atoms): 18 to 469 s each on 16 vCPUs (AMD EPYC).", "r²SCAN+rVV10 single point on a slab in our DFT code, with a search for lower electronic states, 6 runs (64 to 139 atoms): 101 to 251 s each on 16 vCPUs (AMD EPYC).", "optB88-vdW single point on a slab in our DFT code, with a search for lower electronic states, 6 runs (64 to 139 atoms): 40 to 94 s each on 16 vCPUs (AMD EPYC).", "RPBE single point on a slab in our DFT code, with a search for lower electronic states, 6 runs (64 to 139 atoms): 29 to 72 s each on 16 vCPUs (AMD EPYC)."]}